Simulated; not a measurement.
{"formula": "Ti2O3", "space_group": "P-1", "property": "lattice thermal conductivity", "of": {"temperature_K": 300}, "method": {"name": "harmonic phonons by finite displacements in r²SCAN+U", "program": "Our DFT code for the forces and phonopy 4.13 for the interpolation, with our own scripts for the force constants and sums", "known_error": "In our tests of r²SCAN, 11 of 136 crystals with a measured structure had an imaginary mode, and in 7 crystals whose lowest mode was at 20i to 73i cm⁻¹, VASP's lay within 9 cm⁻¹ of it."}, "notes": ["Wavevectors q are in the reciprocal axes of the conventional cell.", "The remaining notes are on the crystal's structure and ground state.", "A real form can lie above another if it is made at high pressure or temperature. DFT can also misrank two forms, as r²SCAN puts rutile above anatase, and hcp Co above bcc.", "A non-collinear magnetic order, of which none was calculated, may be lower.", "r²SCAN+U can choose the wrong magnetic order, or give one to a crystal that really has none.", "A U can give moments to a compound with one d electron that really has none, as it does the metal SrVO₃, and VO₂, whose ions really pair.", "With a U, an order of the d orbitals can distort a crystal far more than it really does."], "caution": "Some of these results are doubtful; see the notes after them.", "structure": {"cell": {"a": 5.15, "b": 5.218, "c": 5.5, "alpha": 118.08, "beta": 90.31, "gamma": 119.2}, "sites": [["Ti", "2i", 0.1432, 0.2901, 0.4471], ["Ti", "2i", 0.3527, 0.7088, 0.056], ["O", "2i", 0.0566, 0.7962, 0.2407], ["O", "2i", 0.2419, 0.8115, 0.7491], ["O", "2i", 0.4601, 0.5027, 0.2542]], "relaxed_in": "r²SCAN+U (U = 1.4 eV on Ti)", "starting_structure": "a measured one from the Crystallography Open Database"}, "values": {"conductivity_W_per_m_K": null}, "ground_state": {"method": "r²SCAN+U", "program": "our DFT code", "energy_above_hull_meV_per_atom": 11, "magnetic_order": "antiferromagnetic"}, "notes_on_the_results": {"notes": ["No conductivity was calculated, since the Boltzmann equation needs every phonon to be real.", "There are imaginary modes at 4 of the 8 wavevectors that were calculated. The lowest calculated mode is 450i cm⁻¹ at q = (1/2, 0, 1/2). It has 78% of its kinetic energy on O and 22% on Ti. O moves furthest. So the crystal, as calculated, would distort at 0 K.", "In a magnet with a gap, an imaginary mode of over half the spectrum's highest frequency may mean that the electrons' calculated state is itself unstable, or nearly so, to another order of charges or orbitals. Its size may then be far off, and it needn't show that the real crystal distorts.", "Its d or f orbitals are ordered, and how its modes split depends on which of their states the search found.", "The remaining notes are on the crystal's structure and ground state.", "The crystal's structure is within 0.1 Å of space group C2/c.", "The crystal's relaxation began in space group R-3c with 10 atoms in the primitive cell, and didn't keep that symmetry.", "The crystal lies 11 meV per atom above another structure of this formula, one from OQMD in space group Immm."]}, "run_times": {"this_property": ["Our DFT code, r²SCAN+U single point, 145 runs (spin-polarised): from 58 s (20 atoms, 256 k-points) to 20 min (40 atoms, 128 k-points) on 16 vCPUs, summing to 16 h.", "Our DFT code, PBEsol+U single point, 4 runs (20 atoms, spin-polarised): from 5 s (24 k-points, light settings) to 32 s (48 k-points) on 4 vCPUs (AMD EPYC), summing to 68 s.", "Our DFT code, PBEsol+U single point (20 atoms, 196 k-points, spin-polarised): 2.6 min on 16 vCPUs (Intel Xeon).", "Our DFT code, PBEsol+U search for the lowest filling of the orbitals, 2 runs (20 atoms, 18 k-points, spin-polarised, light settings): 9 s to 1.9 min each on 4 vCPUs (AMD EPYC).", "Our DFT code, PBEsol+U relaxation (20 atoms, 48 k-points, spin-polarised, 11 steps): 2.0 min on 16 vCPUs (AMD EPYC).", "Our DFT code, PBEsol+U single point with band energies, 3 runs (20 atoms, 196 k-points, spin-polarised): from 22 s (bands at 37 k-points) to 35 s (bands at 134 k-points) on 16 vCPUs (AMD EPYC), summing to 84 s.", "Our DFT code, PBEsol+U DFPT permittivity and Born charges with their ground state (20 atoms, 75 k-points, 144-point k-mesh for the field's response in a reduced basis, spin-polarised): 5.8 min on 16 vCPUs (AMD EPYC).", "phonopy, phonon spectrum and thermal properties from given force constants (10 atoms): 6 s on 4 vCPUs (Intel Xeon).", "phonopy, phonon density of states from given force constants (10 atoms): 2 s on 4 vCPUs (AMD EPYC).", "Together these used 266 vCPU-hours."]}}